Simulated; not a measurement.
{"formula": "SrLuCuSe3", "space_group": "Cmcm", "property": "spin–orbit splittings at the band edges", "method": {"name": "r²SCAN with spin–orbit coupling", "program": "dft", "known_error": "In our tests on 11 semiconductors with no atom heavier than tellurium, r²SCAN's split-off energies were typically 5% under the measured ones (in Carrier and Wei, arXiv:cond-mat/0403409), while its gaps are usually too narrow, and its spin splittings have had only one test against measurement (Sakano et al., arXiv:1205.3005)."}, "notes": ["The bands, and so the gap, were made self-consistent with spin–orbit coupling, with no atom moved.", "The crystal has an inversion, which with time reversal keeps every level twofold, so no band's spins are split.", "Coordinates of k are in the reciprocal axes of the conventional cell.", "The remaining notes are on the crystal's structure and ground state.", "r²SCAN puts Cu's and Ag's filled d levels too high, so such a compound's gap is typically 0.6 to 1.1 eV too narrow, and can close."], "structure": {"cell": {"a": 4.045, "b": 13.523, "c": 10.428}, "sites": [["Sr", "4c", 0, 0.2486, 0.25], ["Lu", "4a", 0, 0, 0], ["Cu", "4c", 0, 0.5288, 0.25], ["Se", "4c", 0, 0.923, 0.25], ["Se", "8f", 0, 0.3633, 0.563]], "relaxed_in": "r²SCAN", "starting_structure": "a calculated one from the Materials Project"}, "values": {"r²SCAN_gap_without_the_coupling_eV": 1.37, "r²SCAN_gap_with_the_coupling_eV": 1.31, "valence_top_at": "Γ", "conduction_bottom_at": "zone-boundary point k = (0, 1, 0)", "valence_split_off_energy_eV": 0.21, "valence_spin_splitting_meV": 0, "valence_spin_splitting_coefficient_α_eV_Å": 0, "conduction_spin_splitting_meV": 0, "conduction_spin_splitting_coefficient_α_eV_Å": 0}, "ground_state": {"method": "r²SCAN", "program": "dft", "energy_above_hull_meV_per_atom": 0, "magnetic_order": "none"}, "notes_on_the_results": {"notes": ["Without the coupling, the valence edge at Γ has three levels within 229 meV. With it, the second pair of levels there lies 97 meV lower than the first, and the third 332 meV lower. That fits one threefold level which the crystal field has split, with a split-off energy of 210 meV, though the levels' orbitals weren't examined.", "Without the coupling, the conduction edge isn't a threefold level that lies clear of the other bands, so it gets no split-off energy."]}, "run_times": {"this_property": ["r²SCAN+SOC single point with band energies (12 atoms, 48 k-points, with a search for the band edges over many further k-points): 38 s on 16 vCPUs (AMD EPYC)."]}}